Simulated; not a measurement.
{"step": "AlI3* → AlI2* + I*", "face": "γ-TiAl(110)", "about": "Part of a network of reactions for the thermal atomic layer deposition of TiAl on itself. The slab was cut from the crystal at rev-vdW-DF2's lattice (a = 2.808, c = 4.064 Å), and is 8.4 Å thick, with its lowest 57% of atoms held and Al outermost. Its indices are those of the usual four-atom cell, whose a is √2 times that one. In rev-vdW-DF2 it had the lowest surface energy, by only 1 to 3%, of 8 endings of 5 low-index faces that aren't polar, each in its smallest cell, at chemical potentials midway between those of the film's equilibria with its two neighbouring solids. In rev-vdW-DF2's tests of this slab with Cl, CO and an adatom, a finer k-mesh than the energies' moved an energy of adsorption by up to 0.02 eV (1.3%), a wider cell (where the site was the same) by 0.02 eV (1.4%), and more held layers by 0.09 eV (6.0%), where the percentages are of those energies' mean size. The film is taken to be this form of the crystal, though it may grow in another, or be amorphous. The clean slab has no moment in rev-vdW-DF2, but r²SCAN+rVV10 has a magnetic state that is 5 meV an atom lower, which isn't used.", "method": "Plane-wave PAW DFT in our DFT code. rev-vdW-DF2 made the structures and vibrations, from starts that learned potentials proposed, and r²SCAN+rVV10, optB88-vdW and RPBE are single points on those structures. optB88-vdW is close kin to rev-vdW-DF2, so their agreement shows little, and RPBE has no dispersion, so it binds large fragments too weakly. A star marks what is adsorbed. Each fragment is alone in its cell on a clean face, where a film that grows is crowded and rough. Energies are electronic, with no zero-point energy unless they say so. The slab is Al48Ti36, with its lowest 48 atoms held, in a cell of 1.37 nm² by 25 Å, with a dipole correction. Its k-mesh is 2×2 shifted for structures and 3×3 for energies, which are extrapolated from a Gaussian smearing of 0.2 eV. Each energy had a search for lower electronic states. rev-vdW-DF2's also tested for a magnet, and the other methods have spin only where it found one. Wavenumbers are with the slab held still, so by the reduced mass the stretch of a bond to one of its atoms is too low, by up to about half where that atom is much the lighter. Reactants and products are each at their lowest found, and apart, from runs that aren't among those timed here. For a metal complex that any cycle doses, a whole silane, H2, O2, O3 and N2O, that is only among the forms in which it lands from the gas. Free molecules and solids were relaxed in rev-vdW-DF2 too, in cells and meshes of their own, and each method has one cutoff for them and the slab. Atoms count as bonded within 1.22 times the sum of their covalent radii plus 0.1 Å, and hollows of different stacking aren't told apart.", "search": "The learned potential PET-MAD began 18 scans and 40 guesses with the bonds half made, and refined the lowest, which it also tried at 24 other places. Another learned potential climbed from 32 copies of the lowest tops. DFT tried 1 of the lowest paths, and a lower one may exist. Moves between sites and conformers are taken to be faster than the step. One calculator jumped between all these structures, which is the likely cause of any warning on its trajectory's energy.", "known_errors": ["Against 15 barriers of small molecules on Ru, Rh, Ir and NiAl, derived from measurements (three are those of functionals that match molecular beams, one of them RPBE), the mean absolute error was 0.41 eV (46% of the mean size) in rev-vdW-DF2, 0.50 (55%) in r²SCAN+rVV10, 0.35 (39%) in optB88-vdW and 0.16 (18%) in RPBE. On average rev-vdW-DF2 put the 7 from the gas 0.56 eV (77%) too low, the 5 splittings on the surface 0.29 eV (31%) too low and the 3 recombinations 0.28 eV (22%) too high. In rev-vdW-DF2, 29 differences between them of over 0.2 eV (0.87 on average) were 58% off, and 86% had the right sign. So rev-vdW-DF2 missed our pass mark (0.2 eV and 25%, with differences under 50% off and 85% right in sign). RPBE met it. Trends between faces are barely tested. No measured case had a halogen, a precursor or a large ligand, or was on Mo or a silicide.", "In all 26 whole reactions that were checked against tabulated enthalpies (of metal halides, carbonyls and RuO₄), all four methods put the way from the gaseous precursor to the film too far uphill, by a mean 1.6 to 1.9 eV a molecule (47% to 57% of the mean size). Their spread doesn't show this error, and how it's shared among the steps is unknown.", "A random 162 steps were searched again on PET-MAD alone, about three times as hard and from another seed. In rev-vdW-DF2 its top was over 0.1 eV lower (about 14% of a typical barrier) in 24, and that much higher in 11. Only 10 of the lower ones were converged saddles that lead to the products, and those were at most 0.5 eV lower.", "As a test of the program alone, VASP made r²SCAN+rVV10 single points on the same structures for 1099 steps of smaller fragments without spin. Its barriers differed from our DFT code's by a mean 0.004 eV (0.6% of their mean size), and by at most 0.03."], "outcome": "In DFT a rough band between a minimum of the reactants and one of the products showed no saddle above both, so the top is the highest minimum on it.", "top_above_the_free_molecule_eV": {"rev-vdW-DF2": -2.3, "r²SCAN+rVV10": -2.41, "optB88-vdW": -2.27, "RPBE": -1.31, "range": "1.10 eV, 53% of their mean size (0.14 eV without RPBE)", "signs": "agree"}, "rates": {"about": "By transition-state theory, at kT/h over the highest in free energy of the top and the two sides, with no tunnelling, diffusion or count of equivalent paths. Where two fragments meet, a constant is per site, and is to be multiplied by both coverages. The adsorbate's atoms vibrate harmonically on a rigid slab, with imaginary modes and those under 50 cm⁻¹ raised to that, which understates the entropy of what is loosely bound.", "°C": [200, 300, 400], "backward": {"rev-vdW-DF2_zero_point_change_to_the_top_eV": 0.0, "rev-vdW-DF2_prefactor_over_the_top_at_300_°C_per_s": "1.1e+13", "log10_rate_constant_per_s": {"rev-vdW-DF2": [12.4, 12.6, 12.7], "r²SCAN+rVV10": [12.4, 12.5, 12.7], "optB88-vdW": [12.4, 12.6, 12.7], "RPBE": [11.4, 11.8, 12.1], "range": [1.0, 0.8, 0.6], "range_without_RPBE": [0.0, 0.1, 0.0]}}}, "in_rev-vdW-DF2": {"apart": {"AlI2*": "Al to 4 Al and 1 Ti; I to 1 Al (×2)", "I*": "I to 2 Al"}, "along_the_path": {"before": {"eV_against_the_top_on_the_structures_mesh": 0.0, "parting_Al1–I2_Å": 2.92, "bonded": "Al to 4 Al and 1 Ti; I to 1 Al (×3)"}, "top": {"eV_against_the_top_on_the_structures_mesh": 0.0, "parting_Al1–I2_Å": 2.92, "bonded": "Al to 4 Al and 1 Ti; I to 1 Al (×3)"}, "after": {"eV_against_the_top_on_the_structures_mesh": -0.1, "parting_Al1–I2_Å": 3.83, "bonded": "Al to 4 Al and 1 Ti; I to 2 Al; I to 1 Al (×2)"}}, "at_the_top": {"bonds_to_the_slab_Å": {"Al1–Ti(s)": [2.65], "Al1–Al(s)": [2.79, 2.87, 2.9, 3.02], "I2–Al(s)": [2.79], "I3–Al(s)": [2.89], "I4–Al(s)": [2.92]}, "own_bonds_Å": {"Al1–I2": 2.92, "Al1–I3": 2.73, "Al1–I4": 2.7}, "bader_charge_e": -1.24, "bader_charges_e": {"Al1": 0.84, "I2": -0.68, "I3": -0.7, "I4": -0.7}, "work_function_eV": {"clean": 4.29, "with_it": 4.69}, "d_band_centre_of_the_bonded_atoms_when_clean_eV": 1.13, "largest_move_of_a_slab_atom_Å": 0.15, "wavenumbers_cm-1": "12 19 30 49 55 72 74 88 95 163 251 285", "structure_Å": "Al1 0.00 0.00 1.43; I2 -1.70 -2.00 2.72; I3 -1.30 1.91 2.89; I4 2.15 -0.59 2.95; Ti(s) 0.06 0.16 -1.22; Al(s) 2.14 1.58 -0.01; Al(s) -2.04 1.59 0.11; Al(s) -2.09 -1.25 0.06; Al(s) 2.22 -1.23 0.10"}}, "notes": ["AlI3* has no energy, as it relaxed to AlI2* + I*."], "doubts": ["Some of these results are doubtful; see the notes after them."], "notes_on_the_results": {"doubts": ["On PET-MAD the molecule broke as it landed in 32 of 112 tries, so it probably also has a faster way to split than this one."]}, "run_times": ["a search for a fragment's poses with the learned potential PET-MAD (88 atoms): 600 s on 16 vCPUs (AMD EPYC).", "a search for a step's saddles with the learned potential PET-MAD (88 atoms): 906 s on 16 vCPUs (Intel Xeon).", "rev-vdW-DF2 search for a saddle and its ends in our DFT code, with the learned potential PET-MAD choosing the steps (88 atoms): 1,662 s on 16 vCPUs (Intel Xeon).", "rev-vdW-DF2 relaxation of a slab in our DFT code (84 atoms): 24 s on 16 vCPUs (AMD EPYC).", "rev-vdW-DF2 single point on a slab in our DFT code, with a search for lower electronic states, 3 runs (84 to 88 atoms): 22 to 427 s each on 16 vCPUs (AMD EPYC, Intel Xeon).", "r²SCAN+rVV10 single point on a slab in our DFT code, with a search for lower electronic states, 2 runs (84 to 88 atoms): 85 to 165 s each on 16 vCPUs (AMD EPYC).", "optB88-vdW single point on a slab in our DFT code, with a search for lower electronic states, 2 runs (84 to 88 atoms): 35 to 74 s each on 16 vCPUs (AMD EPYC, Intel Xeon).", "RPBE single point on a slab in our DFT code, with a search for lower electronic states, 2 runs (84 to 88 atoms): 26 to 40 s each on 16 vCPUs (AMD EPYC).", "searches for saddles and their ends with a learned potential, and not DFT (88 atoms): 47 s on one shared H100.", "rev-vdW-DF2 force constants of an adsorbate by finite differences in our DFT code (88 atoms): 319 s on 16 vCPUs (AMD EPYC)."]}